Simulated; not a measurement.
{"formula": "Cr3NiAs4", "space_group": "P2/m", "property": "magnetic moments under pressure", "method": {"name": "r²SCAN, from cells of slightly less and more volume with the shape and atoms relaxed, at 0 K", "program": "dft", "known_error": "In our tests of r²SCAN on three strongly magnetic metals, the net moment's fall with pressure was within 12% of the measured one in two of them, but three times too small in YFe₂, and in 29 crystals whose d ln m/d ln V was 1 or more, another meta-GGA found no magnetic order in half, and typically differed by a factor of two in the rest."}, "notes": ["r²SCAN can give V, Cr or Mn moments that are too large, or that the real metal lacks, and may then make it far too soft. In one test, on ten metals in which a third or more of the atoms were of those elements and had at least 1 μB, three bulk moduli were 24 to 43% below the measured ones, and the rest within 18%.", "The remaining notes are on the crystal's structure and ground state.", "r²SCAN puts the magnetic metals Cr, Fe and Co too low in energy beside many of their compounds, so one that has been made can seem unstable, most of all where that element is among its competing phases.", "r²SCAN can give a metal moments that are too large, or that the real one lacks, and can choose the wrong order.", "r²SCAN's large moments on Cr made several metals' volumes over 5% too large in our tests."], "structure": {"cell": {"a": 5.379, "b": 3.711, "c": 6.485, "beta": 90.07}, "sites": [["Cr", "1a", 0, 0, 0], ["Cr", "1d", 0.5, 0, 0], ["Cr", "1f", 0, 0.5, 0.5], ["Ni", "1h", 0.5, 0.5, 0.5], ["As", "2m", 0.2678, 0, 0.3367], ["As", "2n", 0.2553, 0.5, 0.8296]], "relaxed_in": "r²SCAN", "starting_structure": "a calculated one, made by putting other elements into a structure from the Materials Project or the Crystallography Open Database and relaxing it with the learned potential PET-OMat"}, "values": {"log_moment_slope_with_log_volume": 0.91, "hydrostatic_bulk_modulus_GPa": 106}, "ground_state": {"method": "r²SCAN", "program": "dft", "energy_above_hull_meV_per_atom": 35, "magnetic_order": "ferrimagnetic"}, "notes_on_the_results": {"notes": ["With 2% less and more volume (steps of 0.02 in ln V), and the shape and atoms relaxed, in the same magnetic order, the pressure changes by +2.20 and −2.02 GPa, which is a bulk modulus of 106 GPa. Each 1% of volume changes a by 0.41%, b by 0.31% and c by 0.29%, and the angles too.", "The integral of the spin density's size, which is 1.36 μB per atom, changes by −1.85% when squeezed and by +1.79% when stretched, so d ln m/d ln V is 0.91. The net moment changes by −0.022 and +0.018 μB per formula unit.", "The remaining notes are on the crystal's structure and ground state.", "The crystal's relaxation began in space group Pm with 8 atoms in the primitive cell, and ended within 0.03 Å of the higher symmetry of space group P2/m."]}, "run_times": {"this_property": ["r²SCAN relaxation in a fixed cell, 7 runs (8 atoms, 672 k-points, spin-polarised): from 30 s (1 step) to 51 s (4 steps) on 16 vCPUs (AMD EPYC), summing to 4.5 min."]}}